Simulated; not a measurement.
{"formula": "TiGeF6", "space_group": "Fm-3m", "property": "relaxed structure and formation energy", "method": {"name": "r²SCAN+U (U = 1.4 eV on Ti)", "program": "dft", "known_error": "On oxides and halides with a U in our tests, it missed measured formation enthalpies by 0.03 eV per atom and volumes by 1% on average. Its competing phases and elements may have used any of our builds. Put on one zero, their energies agreed within 0.13 meV per atom in nine of ten, but about one magnetic run in fifty ended in another state."}, "notes": ["The hull is built from a list of measured and predicted phases of these elements, in the same method. Most of those were relaxed by a learned potential and then loosely by DFT, which in a few left the potential's cell as it was.", "The energies of the metals with a U, and of O₂, F₂ and Cl₂, each have a shift that is fitted to measured formation enthalpies.", "In our tests on fluorides of Cr and Co, the method favoured the metal's higher valence by about 0.2 eV per metal atom, which bears on the energy above the hull.", "The formation energy is relative to Ti's fitted energy, diamond Ge and F₂'s fitted energy.", "Our list of phases has no other structure of this formula, so none was compared.", "In our tests on five chlorides and bromides, the gap in r²SCAN with a U was up to 1.5 eV too narrow. We have tested no fluoride, whose gap may be several eV too narrow."], "caution": "Some of these results are doubtful; see the notes after them.", "values": {"formation_energy_eV_per_atom": -3.012, "energy_above_hull_meV_per_atom": 61, "band_gap_eV": 3.04, "gap_is_direct": true, "least_direct_gap_eV": 3.04, "density_g_per_cm3": 2.83, "volume_Å3_per_atom": 17.23, "magnetic_order": "none", "dimensions_of_bonding": 3, "is_polar": false, "nearest_neighbours_Å": {"Ti–F": 1.88, "Ge–F": 2.22}, "neighbours": {"Ti": "6 F at 1.88 Å [TiF₆ octahedron]", "Ge": "6 F at 2.22 Å [GeF₆ octahedron]", "F": "1 Ti at 1.88 Å and 1 Ge at 2.22 Å (Ti–F–Ge 180°)"}, "lowest_mixture_of_other_formulas": [{"formula": "Ge3F8", "space_group": "P2_1/c", "share_of_atoms": 0.458, "formation_energy_eV_per_atom": -2.401, "structure_is_from": "the Materials Project"}, {"formula": "TiF3", "space_group": "C2/c", "share_of_atoms": 0.333, "formation_energy_eV_per_atom": -3.682, "structure_is_from": "the Materials Project"}, {"formula": "TiF4", "space_group": "Pnma", "share_of_atoms": 0.208, "formation_energy_eV_per_atom": -3.579, "structure_is_from": "the Materials Project"}], "energy_above_that_mixture_meV_per_atom": 61}, "structure": {"cell": {"a": 8.2}, "sites": [["Ti", "4a", 0, 0, 0], ["Ge", "4b", 0.5, 0.5, 0.5], ["F", "24e", 0.229, 0, 0]], "relaxed_in": "r²SCAN+U (U = 1.4 eV on Ti)", "before_relaxation": {"source": "a calculated one from the Alexandria database", "space_group": "Fm-3m", "cell": {"a": 8.271}, "sites": [["Ti", "4a", 0, 0, 0], ["Ge", "4b", 0.5, 0.5, 0.5], ["F", "24e", 0.2291, 0, 0]]}}, "notes_on_the_results": {"notes": ["A learned potential took the relaxation's first steps, and DFT finished it. Its relaxation looked for no distortion of lower symmetry, except any that an order of spins or orbitals brings. A separate calculation of its harmonic phonons, in the same method, gave an imaginary mode. That may mean that the crystal would distort at 0 K. These values are for the structure as given.", "Through its 6 F, Ti shares corners with 6 Ge. Through its 6 F, Ge shares corners with 6 Ti.", "The relaxed crystal is itself among the listed phases, one from Alexandria.", "No moments survive from a start with parallel spins.", "Occupations of the d shells' natural orbitals, out of 1 for each spin, with U = 1.4 eV on Ti: Ti, 0.26 × 2, 0.15 × 3 in both spins.", "The band gap is direct, at L."]}, "run_times": {"relaxation_and_ground_state": ["The learned potential PET-MAD, first guess at the structure, which DFT may not use (8 atoms): 19 s on 4 vCPUs (AMD EPYC).", "r²SCAN+U single point (8 atoms, 4×4×4 k-mesh, spin-polarised): 7 s on 4 vCPUs (AMD EPYC).", "r²SCAN+U relaxation, 2 runs (8 atoms): 11 s (4×4×4 k-mesh, 6 steps) and 12 s (7×7×7 k-mesh, 2 steps) on 4 vCPUs (AMD EPYC).", "r²SCAN+U single point with band energies, 2 runs (8 atoms, 7×7×7 k-mesh): 8 s (bands at 12 k-points) and 10 s (bands at 33 k-points) on 4 vCPUs (AMD EPYC).", "Together these used 4.5 vCPU-minutes."]}}